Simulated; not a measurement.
{"formula": "Li3BO3", "space_group": "P2_1/c", "property": "the electronic and static permittivities, Born charges and optical vibrations at Γ", "method": {"name": "the dielectric response, starting from the crystal as relaxed in r²SCAN+rVV10", "program": "our DFT code", "run_in": "r²SCAN+rVV10", "as_run": ["Our DFT code calculated the response to a field by perturbation theory in r²SCAN, and the vibrations at Γ from displacements in r²SCAN+rVV10, for the relaxed crystal."], "by_quantity": ["birefringence: r²SCAN, of the electrons alone, at long wavelengths; in size", "electronic permittivity: r²SCAN", "refractive index: r²SCAN, of the electrons alone, at long wavelengths"], "in_general": "Perturbation theory gives the electronic permittivity and, except in most magnets, the Born charges. Where it can't take the ground state's functional, another stands in. Harmonic vibrations give the ions' part. Against measurements, r²SCAN's electronic permittivity was typically 5% off (HSE06's 2%), at worst 31% high or 66% low, and the top frequency 3%. Across 120 crystals, r²SCAN's static permittivity was typically 4% off below 20, and 21% above. Our DFT code gives the electrons' response and force constants. A repeat uses VASP. Our own scripts take slopes where runs give only forces or Berry phases, impose symmetry and sum rules, find the modes, and apply Gonze and Lee's formulas."}, "notes": ["Our DFT code calculated the response to a field by perturbation theory in r²SCAN, and the vibrations at Γ from displacements in r²SCAN+rVV10, for the relaxed crystal."], "values": {"electronic_permittivity": "2.54 (in r²SCAN)", "static_permittivity": 6.5, "refractive_index": "1.595 (in r²SCAN)", "birefringence": "0.067 (in r²SCAN)", "lowest_optical_vibration_at_Γ_in_cm⁻¹": 118, "highest_vibration_at_Γ_without_the_longitudinal_shift_in_cm⁻¹": 1389, "highest_vibration_at_Γ_with_the_longitudinal_shift_in_cm⁻¹": 1409}, "structure": {"cell": {"a": 3.22, "b": 9.125, "c": 8.248, "beta": 100.81}, "sites": [["Li", "4e", 0.0079, 0.2331, 0.4826], ["Li", "4e", 0.2235, 0.0232, 0.8879], ["Li", "4e", 0.4084, 0.5727, 0.8672], ["B", "4e", 0.3021, 0.1861, 0.246], ["O", "4e", 0.1339, 0.1735, 0.7219], ["O", "4e", 0.2735, 0.0935, 0.1115], ["O", "4e", 0.4737, 0.1374, 0.4018]], "relaxed_in": "r²SCAN+rVV10", "starting_structure": "a measured one from the Crystallography Open Database"}, "notes_on_the_results": {"notes": ["Electronic permittivity ε∞, with the ions held: 2.56 along b, and from 2.43 to 2.64 in the plane of a and c, with a mean of 2.54. Well below the gap and above the vibrations, the mean gives a refractive index of 1.595, and the birefringence is 0.067.", "Born charges in e, as means over directions, with their range over an element's sites: Li +0.98 to +1.05, B +1.89, O −1.66 to −1.63.", "Static permittivity, with the ions free and the cell held: 6.03 along b, and from 5.21 to 8.38 in the plane of a and c, with a mean of 6.54. Of the 4.00 that the ions add to the mean, 0.50 comes from the vibration at 400 cm⁻¹ (kinetic energy 82% Li and 14% O), 0.49 from that at 205 cm⁻¹ (58% O and 41% Li) and 0.38 from that at 497 cm⁻¹ (83% Li and 16% O). The polar vibrations' mean frequency, weighted by what each adds and taken over inverse squares, is 349 cm⁻¹. That leaves out those under 205 cm⁻¹, which together add only 0.08.", "Optical vibrations at Γ, without the longitudinal shift, run from 118 to 1389 cm⁻¹, and number 81. The lowest one's kinetic energy is 66% O, 23% Li and 11% B, and the highest one's 71% B and 28% O. With the field that a long polar wave brings, the highest frequency in any direction is 1409 cm⁻¹."]}, "run_times": {"this_calculation": ["Our DFT code, r²SCAN+rVV10 finite-difference Γ-point phonons with their ground state (28 atoms, 48 k-points): 4.2 min on 16 vCPUs (AMD EPYC).", "Our DFT code, r²SCAN DFPT permittivity and Born charges with their ground state (28 atoms, 48 k-points, 48-point k-mesh for the density and further k-points of its own for the field's response): 39 s on 16 vCPUs (Intel Xeon).", "Together these used 77 vCPU-minutes."]}}